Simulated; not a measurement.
{"formula": "RbEr(SeO3)Cl2", "space_group": "P2_1/c", "property": "refractive index and optical absorption", "method": {"name": "r²SCAN by independent particles, moved to HSE06's gap, without excitons, local fields, phonons or spin–orbit coupling", "program": "our DFT code", "known_error": "We have no test with 4f electrons held in the core, and in our tests on 54 other crystals with direct gaps over 1.2 eV, it missed the refractive index measured below the gap by 3% on average."}, "notes": ["The 4f electrons of Er are held in the core, so every transition from or to them is missing, and the real crystal can absorb light below these onsets.", "Coordinates of k are in the reciprocal axes of the conventional cell.", "The remaining notes are on the crystal's structure and ground state.", "Er is calculated as trivalent, with its 4f electrons held in the core, so their moment and levels are left out. Its PAW file is pslibrary's, regenerated with an added f projector that was set by agreement with VASP.", "The gap in r²SCAN is usually too narrow, but the 4f levels that are left out, above all Pr's and Tb's, can really lie inside a wide gap, and make the real one narrower still."], "values": {"refractive_index_at_long_wavelengths": 1.66, "electronic_permittivity": 2.75, "refractive_index_at_589_nm": 1.68, "refractive_index_at_589_nm_by_polarisation": {"at 31° from c": 1.66, "along b": 1.66, "at 16° from a": 1.72}, "birefringence_at_long_wavelengths": 0.05, "birefringence_at_589_nm": 0.053, "abbe_number": 45, "onset_of_direct_absorption_at_1_per_μm_eV": 6.02, "onset_above_band_gap_eV": 0.06, "onset_of_direct_absorption_at_10_per_μm_eV": 6.44, "direct_absorption_at_589_nm_per_μm": 0, "efficiency_of_an_ideal_solar_cell_0.5_μm_thick_by_direct_absorption_percent": 0.0}, "structure": {"cell": {"a": 6.533, "b": 6.915, "c": 17.371, "beta": 104.96}, "sites": [["Rb", "4e", 0.2368, 0.1975, 0.0595], ["Er", "4e", 0.1371, 0.6494, 0.2591], ["Se", "4e", 0.3691, 0.154, 0.2945], ["Cl", "4e", 0.1036, 0.6569, 0.1059], ["Cl", "4e", 0.2417, 0.6321, 0.4151], ["O", "4e", 0.1803, 0.1742, 0.7562], ["O", "4e", 0.1859, 0.527, 0.7648], ["O", "4e", 0.4922, 0.6462, 0.274]], "relaxed_in": "r²SCAN", "starting_structure": "a calculated one from the Materials Project"}, "ground_state": {"method": "r²SCAN", "program": "our DFT code", "energy_above_hull_meV_per_atom": 0, "magnetic_order_without_4f_moments": "none"}, "notes_on_the_results": {"notes": ["Every transition is moved up by 1.02 eV, which makes the least direct gap 6.02 eV, as in HSE06. The band gap in HSE06 is 5.95 eV, and without phonons nothing is absorbed between the two.", "The transition across r²SCAN's least direct gap, at the zone-boundary point k = (0.5, 0, 0), is weak: its Kane energy 2|p|²/m is 0.04 eV, as a mean over polarisations. Several states lie at each end, and the Kane energy is summed over those at one end. The first transition at that point whose mean Kane energy is 1 eV or more lies 1.05 eV higher.", "The polarisations' onsets lie close together: their spread, from where one reaches 1 per μm to where all do, is 0.04 eV.", "Up to 13 eV, the mean ε₂, smoothed by 0.1 eV, has 6 peaks, of which the lowest in energy and the most prominent are 1.2 at 6.7 eV, 2.4 at 7.2 eV, 3.0 at 8.5 eV and 3.5 at 10.7 eV.", "The onsets share the error of HSE06's gap. In our tests on crystals other than halides to which it gave 4 to 6 eV, HSE06 missed 14 measured band gaps by 0.4 eV on average, nearly always too narrow, and 28 edges of absorption by as much, either way."]}, "run_times": {"this_property": ["Our DFT code, HSE06 single point with band energies (32 atoms, 9 k-points, bands at 8 k-points): 13 min on 16 vCPUs (AMD EPYC).", "Our DFT code, r²SCAN single point with independent-particle optics (32 atoms, 24 k-points, 12-point k-mesh for the optics, 295 bands, k·p interpolation between the k-points): 47 s on 16 vCPUs (AMD EPYC).", "Our DFT code, r²SCAN single point with independent-particle optics (32 atoms, 24 k-points, 1 k-point for the optics, 99 empty bands): 28 s on 16 vCPUs (AMD EPYC).", "Together these used 3.8 vCPU-hours."]}}